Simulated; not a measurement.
{"formula": "LuRhAl", "space_group": "Pnma", "property": "Bader charges", "method": {"name": "r²SCAN, with Bader's analysis of the density", "program": "our DFT code", "known_error": "In our tests on over 100 crystals, our DFT code's and VASP's mean charges of an element differed by 0.01 e in the median, and by about 0.3 e at most, in perchlorates, where our DFT code's match a calculation with all the electrons."}, "notes": ["A Bader charge is not an oxidation state: in a salt it's usually smaller, and in an alloy it also counts how the atoms share the space.", "Our own script averages the atoms' charges, and gives any maximum of the density on a bond between two like atoms of a non-metal or metalloid to those atoms.", "Electrons between the atoms, as in an electride, count as an atom's unless the density has a maximum there."], "caution": "The crystal's structure or ground state is in some doubt; see the notes after the results.", "structure": {"cell": {"a": 6.692, "b": 4.157, "c": 7.832}, "sites": [["Lu", "4c", 0.0346, 0.25, 0.178], ["Rh", "4c", 0.2636, 0.25, 0.8757], ["Al", "4c", 0.1372, 0.25, 0.5587]], "relaxed_in": "r²SCAN", "starting_structure": "a calculated one from the Open Quantum Materials Database"}, "values": {"mean_charges_e": {"Lu": 1.58, "Rh": -2.88, "Al": 1.31}, "mean_basin_volumes_Å3": {"Lu": 14.7, "Rh": 29.8, "Al": 10.0}}, "ground_state": {"method": "r²SCAN", "program": "our DFT code", "energy_above_hull_meV_per_atom": 0, "magnetic_order": "none"}, "notes_on_the_results": {"notes": ["The remaining notes are on the crystal's structure and ground state.", "Learned potentials relaxed some other structures of this formula and put them higher, and DFT didn't calculate them, so one may still be lower."]}, "run_times": {"this_property": ["Our DFT code, r²SCAN single point with Bader charges (12 atoms, 420 k-points): 18 s on 16 vCPUs (AMD EPYC)."]}}